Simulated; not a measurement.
{"formula": "LaCuHf2N4", "space_group": "Cmcm", "property": "point defect", "of": {"defect": "V on Hf's site"}, "method": {"name": "HSE06 supercell at one k-point, with the atoms held where r²SCAN left them after a search in PBEsol, and corrected for its size", "program": "VASP 6.6.1, with our DFT code for the band gap and the permittivities, and pydefect 0.10.1 for the correction", "known_error": "Twelve levels of V to Ni in five semiconductors, none an oxide or halide, lay 0.2 eV too near the valence band on average and up to 0.75."}, "notes": ["Charges from +1 to −1 were calculated, in a supercell of 80 atoms whose images lie 9.9 Å apart. There, at one mean-value k-point, away from Γ, VASP relaxed 16 defect structures with PBEsol, and then, with r²SCAN, the best at each charge that the defect held. A relaxation stops, often at its first step in the second functional, once it is predicted to gain under 4 meV more in the first or 8 meV in the second, and that gain is counted. One that runs out of steps may have up to 50 meV left. The size correction (after Kumagai and Oba) uses a static permittivity of 37 to 90 by axis, from our DFT code's perturbation theory with r²SCAN. That functional gives this crystal a direct gap of only 0.50 eV, so the permittivity is a rough one, from a coarse k-mesh that avoids the points of high symmetry.", "Where V has a partly filled d or f shell, its levels are less sure, since its structures and spins come from semilocal functionals, and a hybrid too can misplace such a shell.", "Only the nearest neighbours are listed, so longer bonds may be left out."], "caution": "Some of these results are doubtful; see the notes after them.", "structure": {"cell": {"a": 3.302, "b": 10.955, "c": 11.208}, "sites": [["La", "4c", 0, 0.1028, 0.25], ["Cu", "4c", 0, 0.8375, 0.25], ["Hf", "8f", 0, 0.3657, 0.0556], ["N", "4a", 0, 0, 0], ["N", "4c", 0, 0.4417, 0.25], ["N", "8f", 0, 0.2634, 0.6051]], "relaxed_in": "r²SCAN", "starting_structure": "a calculated one from the Alexandria database"}, "values": {"host_band_gap_eV": 1.01, "stable_charges": [1, 0], "transition_levels": [{"charges": "+1/0", "above_valence_band_eV": 0.21, "below_conduction_band_eV": 0.8}]}, "ground_state": {"method": "r²SCAN", "program": "our DFT code", "energy_above_hull_meV_per_atom": 38, "magnetic_order": "none"}, "notes_on_the_results": {"notes": ["VASP then ran HSE06 on four of the defect's structures and on the perfect cell, with the atoms held. Those are the states that were stable in r²SCAN or might become so, with any other spin that lay lowest in PBEsol but that neither of the two could hold, and the hybrid hasn't tested any other charge. The valence-band top is the perfect cell's highest level, moved by r²SCAN's step from its k-point to the true top, and the gap of 1.0 eV is HSE06's by our DFT code. These values leave out spin–orbit coupling, which hardly changes the ground state's gap.", "As the Fermi level rises through the gap, the defect's charge goes from +1 to 0. (+1/0) lies 0.21 eV above the valence-band top and 0.80 eV below the conduction-band bottom. No negative state was found to be stable in the gap (though the crossing (0/−1) lies only 0.28 eV inside the conduction band).", "Counting from the valence-band top, the study from r²SCAN's energies, in the same gap, has (+1/0) at 0.59 eV.", "At a charge of +1, it has 3 N at 1.80 to 1.87 Å, where Hf had 6 N at 2.12 to 2.33 Å (of which 3 N are now 2.62 to 2.76 Å away), and lies 0.4 Å off the site. At a charge of 0, with one unpaired electron and 85% of the atoms' spin on one V, it has 4 N at 1.78 to 2.49 Å, where Hf had 6 N at 2.12 to 2.33 Å (of which 2 N are now 2.51 to 2.80 Å away), and lies 0.3 Å off the site.", "At a charge of +1, HSE06 leaves a force of 0.9 eV/Å, net of any in the perfect cell, on an atom, so that state might gain up to some tenths of an eV by relaxing.", "The remaining notes are on the crystal's structure and ground state.", "In r²SCAN, a gap as narrow as this crystal's is often half the real one, or less."]}, "run_times": {"this_property": ["Our DFT code, r²SCAN single point (16 atoms, 48 k-points): 12 s on 4 vCPUs (AMD EPYC).", "Our DFT code, HSE06 single point with band energies (16 atoms, 96 k-points, bands at 2 k-points): 3.9 min on 16 vCPUs (AMD EPYC).", "Our DFT code, r²SCAN single point with band energies (16 atoms, 96 k-points, bands at 4 k-points): 17 s on 4 vCPUs (AMD EPYC).", "Our DFT code, r²SCAN DFPT permittivity and Born charges with their ground state (16 atoms, 40 k-points): 3.6 min on 16 vCPUs (AMD EPYC).", "Our DFT code, r²SCAN DFPT Γ-point phonons with their ground state (16 atoms, 40 k-points): 23 min on 16 vCPUs (AMD EPYC).", "pydefect, finite-size charge corrections, 22 runs: 2 to 5 s each on 4 vCPUs, summing to 56 s.", "Its runs, timed or not, include those on the perfect crystal, and the semilocal search for the defect's structures."]}}